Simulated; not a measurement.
{"formula": "In2VO5", "space_group": "Cmcm", "property": "magnetic ground state among collinear orders", "method": {"name": "r²SCAN+U (U = 1 eV on V)", "program": "dft", "known_error": "On oxides and halides with a U in our tests, it told rightly whether a magnet has a net moment or is an antiferromagnet in 158 of 184, missed measured ordered moments by 0.3 μB on average, and gave an order to 10 of 11 that really have none. Its competing phases and elements may have used one too. Put on one zero, their energies agreed within 0.13 meV per atom in nine of ten, but about one magnetic run in fifty ended in another state."}, "notes": ["The moments are spins alone, and a site's is that within a sphere whose radius is about 0.4 of its atom's shortest bond.", "A label such as O1 counts that element's sites, in the structure's order.", "A U can give moments to a compound with one d electron that really has none, as it does the metal SrVO₃, and VO₂, whose ions really pair."], "caution": "Some of these results are doubtful; see the notes after them.", "structure": {"cell": {"a": 3.791, "b": 10.731, "c": 10.344}, "sites": [["In", "8f", 0, 0.1393, 0.0665], ["V", "4c", 0, 0.8334, 0.25], ["O", "4c", 0, 0.2854, 0.25], ["O", "8f", 0, 0.0492, 0.6211], ["O", "8f", 0, 0.2926, 0.5933]], "relaxed_in": "r²SCAN+U (U = 1 eV on V)", "starting_structure": "a calculated one from the Alexandria database"}, "values": {"magnetic_order": "antiferromagnetic", "kind_of_order_is_decided_in_this_method": true, "net_moment_μB_per_formula_unit": 0.0, "site_moments_μB": {"V": [0.79, -0.79], "O1": [0.06, -0.06]}, "list_of_orders": [{"order": "the ground state's order (spins opposed in none of the V–V pairs at 3.79 Å, all at 5.69 Å and none at 5.79 Å)", "energy_meV_per_magnetic_atom": -0.8}, {"order": "spins opposed in none of the V–V pairs at 3.79 Å, all at 5.69 Å and half at 5.79 Å", "energy_meV_per_magnetic_atom": -0.2}, {"order": "spins opposed in none of the V–V pairs at 3.79 Å, none at 5.69 Å and all at 5.79 Å", "energy_meV_per_magnetic_atom": -0.1}, {"order": "spins opposed in none of the V–V pairs at 3.79 Å, none at 5.69 Å and half at 5.79 Å", "energy_meV_per_magnetic_atom": 0.0}, {"order": "parallel spins", "energy_meV_per_magnetic_atom": 0}, {"order": "spins opposed in all of the V–V pairs at 3.79 Å, half at 5.69 Å and half at 5.79 Å", "energy_meV_per_magnetic_atom": 0.8}]}, "ground_state": {"method": "r²SCAN+U", "program": "dft", "energy_above_hull_meV_per_atom": 92}, "notes_on_the_results": {"notes": ["By their coarse meshes of k-points, the list's energies can be several meV off.", "Another structure of this formula, one from the Materials Project in space group Pna2_1, lies 92 meV per atom below the crystal.", "Spins are parallel out to 3.79 Å, and opposed in all of the V–V pairs at 5.69 Å and in none at 5.79 Å. The spins form alternating (101) layers, 1.8 Å apart. The pairs that O bridges at over 140° are V–O–V at 3.79 Å (150°), all parallel.", "This is the lowest state found from ten collinear starts. The list's distances and energies, per V, are from rougher runs with fewer k-points, on the structure relaxed from parallel spins. With the full k-points, and relaxed only where that promised a gain, this state lies 0.8 meV per V below parallel spins. Relaxing this order promised next to no gain, so its structure is the one to which the parallel start relaxed. The list leaves out further states, from +0.4 up.", "The electrons with a U may settle in several states, and this is the lowest that a search found in this cell."]}}